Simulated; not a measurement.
{"formula": "GaAl7O12", "space_group": "R-3", "property": "relaxed structure and formation energy", "method": {"name": "r²SCAN", "program": "dft", "known_error": "On oxides and halides in our tests, it missed measured formation enthalpies by 0.07 eV per atom and volumes by 1% on average. Its competing phases and elements may have used one too. Put on one zero, their energies agreed within 0.13 meV per atom in nine of ten, but about one magnetic run in fifty ended in another state."}, "notes": ["A learned potential took the relaxation's first steps, and DFT finished it. No distortion of lower symmetry was looked for, except any that an order of spins or orbitals brings, so the crystal may be unstable against one.", "The hull is built from a list of measured and predicted phases of these elements, in the same method. Most of those were relaxed by a learned potential and then loosely by DFT, which in a few left the potential's cell as it was.", "A label such as Al1 counts that element's sites, in the structure's order.", "The formation energy is relative to α-Ga, fcc Al and O₂ molecules.", "Our list of phases has no other structure of this formula, so none was compared.", "The gap in r²SCAN is typically 20 to 30% too narrow, by our tests."], "caution": "Some of these results are doubtful; see the notes after them.", "structure": {"cell": {"a": 9.575, "c": 13.056}, "sites": [["Ga", "6c", 0, 0, 0.1435], ["Al", "6c", 0, 0, 0.3511], ["Al", "18f", 0.0017, 0.5011, 0.1475], ["Al", "18f", 0.0024, 0.5004, 0.3514], ["O", "18f", 0.0005, 0.347, 0.7513], ["O", "18f", 0.0025, 0.1565, 0.2523], ["O", "18f", 0.0138, 0.179, 0.5833], ["O", "18f", 0.0139, 0.8276, 0.0815]], "relaxed_in": "r²SCAN", "before_relaxation": {"source": "an ordered model of a disordered alloy, made by putting other elements into a structure from the Materials Project or the Crystallography Open Database and relaxing it with the learned potential PET-OMat", "space_group": "R-3", "cell": {"a": 9.681, "c": 13.184}, "sites": [["Ga", "6c", 0, 0, 0.1425], ["Al", "6c", 0, 0, 0.3512], ["Al", "18f", 0.0019, 0.5012, 0.1472], ["Al", "18f", 0.0029, 0.5005, 0.3517], ["O", "18f", 0.0005, 0.3472, 0.7514], ["O", "18f", 0.0029, 0.1568, 0.2525], ["O", "18f", 0.0139, 0.179, 0.5834], ["O", "18f", 0.014, 0.8269, 0.0811]]}}, "values": {"formation_energy_eV_per_atom": -3.148, "energy_above_hull_meV_per_atom": 8, "cohesive_energy_eV_per_atom": 6.25, "band_gap_eV": 6.36, "density_g_per_cm3": 4.33, "volume_Å3_per_atom": 8.64, "magnetic_order": "none", "dimensions_of_bonding": 3, "is_polar": false, "nearest_neighbours_Å": {"Al–O": 1.85, "Ga–O": 1.9}, "neighbours": {"Ga": "6 O (3 at 1.90 and 3 at 2.06 Å) [GaO₆ octahedron, angles 78 to 103°]", "Al1, Al2 and Al3": "6 O at 1.85 to 1.99 Å [AlO₆ octahedron, angles 78 to 103°]", "O1 and O3": "4 Al at 1.86 to 1.99 Å", "O2": "3 Al (1 at 1.85, 1 at 1.86 and 1 at 1.97 Å) and 1 Ga at 2.06 Å", "O4": "3 Al (1 at 1.86, 1 at 1.95 and 1 at 1.99 Å) and 1 Ga at 1.90 Å"}, "shortest_distances_of_other_pairs_Å": {"Al–Al": 2.66, "Ga–Al": 2.71, "Ga–Ga": 3.75}, "lowest_mixture_of_other_formulas": [{"formula": "Al2O3", "space_group": "R-3c", "share_of_atoms": 0.875, "formation_energy_eV_per_atom": -3.308, "structure_is_from": "the Materials Project"}, {"formula": "Ga2O3", "space_group": "C2/m", "share_of_atoms": 0.125, "formation_energy_eV_per_atom": -2.087, "structure_is_from": "the Materials Project"}], "energy_above_that_mixture_meV_per_atom": 8}, "notes_on_the_results": {"notes": ["Through its 6 O, Ga shares a face with 1 Al, edges with 3 Al, and corners with 9 Al. Through its 6 O, Al1 shares a face with 1 Ga, edges with 3 Al, and corners with 9 Al (Al–O–Al 121 to 133°). Through its 6 O, Al2 shares a face with 1 Al, edges with 1 Ga and 2 Al, and corners with 9 Al (Al–O–Al 120 to 134°). Through its 6 O, Al3 shares a face with 1 Al, edges with 3 Al, and corners with 3 Ga and 6 Al (Al–O–Al 120 to 134°).", "No moments survive from a start with parallel spins.", "Whether the band gap is direct is left open, since the calculated cell is nearly 4 copies of a smaller one, whose bands it folds together."]}, "run_times": {"relaxation_and_ground_state": ["The learned potential PET-MAD, first guess at the structure, which DFT may not use (40 atoms): 14 s on 4 vCPUs (Intel Xeon).", "r²SCAN single point, 2 runs (40 atoms): 8 s (112 k-points) and 10 s (32 k-points, spin-polarised) on 16 vCPUs (AMD EPYC).", "r²SCAN relaxation (40 atoms, 32 k-points, 5 steps): 7 s on 16 vCPUs (AMD EPYC).", "r²SCAN single point with band energies, 2 runs (40 atoms, 32 k-points): 10 s (bands at 19 k-points) and 12 s (bands at 53 k-points) on 16 vCPUs (AMD EPYC).", "Together these used 13 vCPU-minutes."]}}